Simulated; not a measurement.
{"formula": "Y5ScIn4", "space_group": "P4/mmm", "property": "Bader charges", "method": {"name": "r²SCAN, with Bader's analysis of the density", "program": "our DFT code", "known_error": "In our tests on over 100 crystals, our DFT code's and VASP's mean charges of an element differed by 0.01 e in the median, and by about 0.3 e at most, in perchlorates, where our DFT code's match a calculation with all the electrons."}, "notes": ["Sites are numbered by element in the order of the structure's list, and are given only where an element's atoms differ by 0.05 e or more.", "A Bader charge is not an oxidation state: in a salt it's usually smaller, and in an alloy it also counts how the atoms share the space.", "Our own script averages the atoms' charges, and gives any maximum of the density on a bond between two like atoms of a non-metal or metalloid to those atoms.", "Electrons between the atoms, as in an electride, count as an atom's unless the density has a maximum there.", "The remaining notes are on the crystal's structure and ground state.", "r²SCAN can give a metal moments that are too large, or that the real one lacks, and can choose the wrong order."], "caution": "The crystal's structure or ground state is in some doubt; see the notes after the results.", "values": {"mean_charges_e": {"Y": 1.26, "Sc": -0.3, "In": -1.5}, "charges_of_unlike_sites_e": {"Y1": 1.42, "Y2": 1.42, "Y3": 1.02, "In1": -1.43, "In2": -1.57}, "mean_basin_volumes_Å3": {"Y": 20.0, "Sc": 29.0, "In": 35.4}}, "structure": {"cell": {"a": 3.756, "c": 19.174}, "sites": [["Y", "1a", 0, 0, 0], ["Y", "2g", 0, 0, 0.1969], ["Y", "2g", 0, 0, 0.3931], ["Sc", "1d", 0.5, 0.5, 0.5], ["In", "2h", 0.5, 0.5, 0.0986], ["In", "2h", 0.5, 0.5, 0.2974]], "relaxed_in": "r²SCAN", "starting_structure": "a calculated one from the Alexandria database"}, "ground_state": {"method": "r²SCAN", "program": "our DFT code", "energy_above_hull_meV_per_atom": 92, "magnetic_order": "antiferromagnetic"}, "notes_on_the_results": {"notes": ["The remaining notes are on the crystal's structure and ground state.", "Against the structure on which the magnetic orders were first compared, the lowest one's relaxation strains the crystal by up to 2.2% and shifts atoms by up to 0.09 Å."]}, "run_times": {"this_property": ["Our DFT code, r²SCAN single point with Bader charges (40 atoms, 169 k-points, spin-polarised): 6.2 min on 16 vCPUs (AMD EPYC)."]}}